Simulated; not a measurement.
{"formula": "Al2GeO5", "space_group": "Cmcm", "property": "Seebeck coefficient against doping and temperature", "of": {"carriers": "holes"}, "method": {"name": "Boltzmann equation at a constant relaxation time, on r²SCAN's bands with spin–orbit coupling", "program": "The DFT code and BoltzTraP2 26.3.1", "known_error": "In our only tests with gaps over 1 eV in r²SCAN, on three oxides and TiCoSb, whose gaps reach 2.2 eV, it fell short of all 14 measured coefficients, typically by a third. Our checks add no k-points between the lines that a note describes, so a value can occasionally be off by several times what they show, above all where many bands cross near an edge, as in a supercell."}, "notes": ["Each mass is that of one parabolic band with as many holes and the same conductivity or Seebeck coefficient.", "The values without an axis are for grains of all orientations side by side.", "While one sign of carrier conducts, the coefficient depends on how the relaxation time changes with energy, and not on its length. The second set of values has scattering in proportion to the density of states, which in doped crystals missed measurements by more, nearly always falling short, and sometimes had the wrong sign.", "Doping only moves the Fermi level in the static crystal's bands, which is crude at 10²¹ per cm³. Phonon drag and polarons are left out, and whether the crystal can be so doped or so heated isn't calculated.", "The remaining notes are on the crystal's structure and ground state.", "The gap in r²SCAN is typically 20 to 30% too narrow, by our tests."], "caution": "Some of these results are doubtful; see the notes after them.", "structure": {"cell": {"a": 3.58, "b": 9.339, "c": 9.429}, "sites": [["Al", "8f", 0, 0.1371, 0.0617], ["Ge", "4c", 0, 0.8165, 0.25], ["O", "4c", 0, 0.2464, 0.25], ["O", "8f", 0, 0.0497, 0.6145], ["O", "8f", 0, 0.3121, 0.5782]], "relaxed_in": "r²SCAN", "starting_structure": "a calculated one from the Alexandria database"}, "values": {"net_doping_per_cm3": [1e+18, 1e+19, 1e+20, 1e+21], "seebeck_coefficient_microvolt_per_K": {"300 K": [691, 493, 305, 167], "600 K": [829, 630, 433, 246], "900 K": [880, 681, 483, 288]}, "seebeck_coefficient_with_scattering_by_density_of_states_microvolt_per_K": {"300 K": [591, 393, 199, 37], "600 K": [716, 518, 321, 140], "900 K": [792, 593, 396, 207]}, "seebeck_coefficient_by_axis_microvolt_per_K": {"a": {"300 K": [770, 572, 381, 212], "600 K": [862, 664, 466, 269], "900 K": [901, 703, 505, 307]}, "b": {"300 K": [662, 465, 274, 134], "600 K": [802, 604, 407, 224], "900 K": [859, 661, 463, 269]}, "c": {"300 K": [715, 517, 330, 190], "600 K": [846, 647, 450, 258], "900 K": [890, 692, 493, 297]}}, "conductivity_over_relaxation_time_1e18_per_ohm_m_s": {"300 K": [0.011, 0.11, 1.1, 9.1], "600 K": [0.0075, 0.075, 0.74, 6.9], "900 K": [0.0059, 0.059, 0.58, 5.6]}, "conductivity_over_relaxation_time_by_axis_1e18_per_ohm_m_s": {"a": {"300 K": [0.0045, 0.045, 0.46, 5.5], "600 K": [0.0047, 0.047, 0.47, 4.7], "900 K": [0.0042, 0.042, 0.42, 4.1]}, "b": {"300 K": [0.02, 0.2, 1.9, 13], "600 K": [0.011, 0.11, 1.0, 9.2], "900 K": [0.0074, 0.074, 0.74, 6.9]}, "c": {"300 K": [0.0089, 0.089, 0.88, 8.4], "600 K": [0.0072, 0.072, 0.72, 6.9], "900 K": [0.006, 0.06, 0.6, 5.8]}}, "fermi_level_below_the_valence_band_top_eV": {"300 K": [-0.14, -0.08, -0.01, 0.07], "600 K": [-0.36, -0.24, -0.12, 0.01], "900 K": [-0.6, -0.42, -0.25, -0.06]}, "conductivity_mass_in_electron_masses": {"300 K": [2.5, 2.5, 2.6, 3.1], "600 K": [3.8, 3.8, 3.8, 4.1], "900 K": [4.8, 4.8, 4.8, 5.0]}, "seebeck_mass_in_electron_masses": {"300 K": [4.6, 4.6, 4.9, 7.1], "600 K": [6.7, 6.7, 6.8, 7.0], "900 K": [6.6, 6.6, 6.6, 6.6]}, "highest_power_factor_over_relaxation_time_1e10_W_per_m_K2_s": {"300 K": 25, "600 K": 42, "900 K": 47}, "doping_at_that_power_factor_per_cm3": {"300 K": 1e+21, "600 K": 1e+21, "900 K": 1e+21}, "seebeck_coefficient_at_that_power_factor_microvolt_per_K": {"300 K": 167, "600 K": 246, "900 K": 288}, "gap_of_these_bands_eV": 4.88}, "ground_state": {"method": "r²SCAN", "program": "dft", "energy_above_hull_meV_per_atom": 58, "magnetic_order": "none"}, "notes_on_the_results": {"notes": ["The bands have a gap of 4.88 eV, against a gap of 4.88 eV without spin–orbit coupling.", "Within 0.3 eV of their top, the valence bands have maxima at Γ (one valley), at a point near k = (0.39, 0, 0.33) (2 valleys, 0.09 eV lower), at a point near k = (0.44, 0.01, 0.5) (2 valleys, 0.10 eV lower), at a point near k = (0.3, 0, 0) (2 valleys, 0.16 eV lower) and further off at other points. Here k is in the reciprocal axes of the conventional cell. Valleys with a barrier of under 15 meV between them count as one. Where two bands cross, the interpolation can make the crossing look like a valley.", "The sums count the calculated bands' states within 1.2 eV of the band edges, with BoltzTraP2's limit on the Fermi function's argument (fd._FD_XMAX) set to 60. For the second set, our script finds the mean squared velocity at each energy in bins of 0.005 meV, on up to eight randomly shifted k-meshes.", "BoltzTraP2 interpolated the bands from 692 k-points that symmetry leaves distinct, and misses further points near the edges by about 1 meV. The crystal's lattice planes lie up to 9.4 Å apart, so each k-point near a band edge was put on a line of 12 across the zone, at right angles to those planes. As a check, the sums were repeated with lines of half as many, and with a Fourier series that is smoother from one line to the next, each time with other random shifts. That changes the given tables of Seebeck coefficients and conductivities by 3% or less, with a coefficient's size taken as at least 86 μV/K and at most 500.", "The highest power factor is sought among the dopings of 10¹⁷ to 10²¹ per cm³ that give the coefficient the carriers' own sign, and leave the Fermi level within 0.5 eV of the gap. At 300, 600 and 900 K it is still rising at one of those limits.", "The remaining notes are on the crystal's structure and ground state.", "The crystal lies 58 meV per atom above another structure of this formula, one built by analogy with a form of Al₂SiO₅, in space group P-1."]}, "run_times": {"this_property": ["r²SCAN+SOC single point with band energies, 3 runs (16 atoms, 80 k-points): from 10 s (bands at 27 k-points) to 21 s (bands at 127 k-points) on 16 vCPUs (AMD EPYC), summing to 46 s.", "r²SCAN+SOC single point with band energies, 3 runs (16 atoms, 80 k-points): from 23 s (bands at 168 k-points) to 63 s (bands at 169 k-points) on 16 vCPUs (Intel Xeon), summing to 2.2 min.", "BoltzTraP2, band interpolation and Boltzmann transport, 3 runs (16 atoms, 12 bands): from 20 s (404 irreducible k-points) to 27 s (692 irreducible k-points) on 4 vCPUs (AMD EPYC), summing to 73 s.", "BoltzTraP2, band interpolation and search for valleys (16 atoms, 12 bands, 192 irreducible k-points): 3 s on 4 vCPUs (Intel Xeon).", "Together these used 53 vCPU-minutes."]}}